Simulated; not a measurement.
{"formula": "Ca2Pd3O8", "space_group": "C2/m", "property": "large polarons", "method": {"name": "r²SCAN, by Fröhlich's model and Feynman's solution of it, from the band masses, the Born charges and the vibrations at Γ", "program": "dft", "known_error": "In our tests on six simple semiconductors and halides, the electrons' coupling lay within 20% of the value that follows from measurements in five (listed by Devreese, arXiv:cond-mat/0004497) and was half of it in CuCl (whose measured phonon we took from memory), and holes, edges of d or f bands and compounds of Pb, Bi or Po weren't tested."}, "notes": ["Masses are in electron masses, at the polar phonons' energy from each band edge, and α is the Fröhlich coupling. The model leaves out short-range forces, which can trap a carrier whatever its α.", "Here k is in the reciprocal vectors of the cell that is given.", "The remaining notes are on the crystal's structure and ground state.", "In our tests on compounds of Rh, Ir, Pd, Pt or Au with oxygen or a halogen, the gap in r²SCAN was typically 30 to 50% narrower than HSE06's, which may itself be too wide."], "caution": "Some of these results are doubtful; see the notes after them.", "values": {"electron_frohlich_coupling": 1.62, "electron_polaron_binding_meV": 99, "electron_polaron_mass_m_e": 2.8, "hole_frohlich_coupling": null, "hole_polaron_binding_meV": null, "hole_polaron_mass_m_e": null, "mean_longitudinal_polar_phonon_meV": 60}, "structure": {"cell": {"a": 11.07, "b": 6.129, "c": 5.191, "beta": 109.93}, "sites": [["Ca", "4i", 0.2791, 0, 0.8422], ["Pd", "2a", 0, 0, 0], ["Pd", "4h", 0, 0.2538, 0.5], ["O", "4i", 0.099, 0, 0.4069], ["O", "4i", 0.3964, 0, 0.5549], ["O", "8j", 0.1078, 0.2234, 0.8958]], "relaxed_in": "r²SCAN", "starting_structure": "a calculated one from the Open Quantum Materials Database"}, "ground_state": {"method": "r²SCAN", "program": "dft", "energy_above_hull_meV_per_atom": 5, "magnetic_order": "none"}, "notes_on_the_results": {"notes": ["ε∞ is 6.23 and ε₀ is 10.6, and 1/ε∞ − 1/ε₀, as a mean over directions, is 0.0690. The longitudinal polar modes that screen most lie between 32 and 82 meV.", "Electrons, at a point near k = (0, 0.4, 0.49): the conductivity mass is 2.0, and α uses ⟨√m⟩² = 2.3. Summed over the polar modes, α is 1.62, and with a mean phonon of 60 meV the length √(ħ/2mω) is 5.3 Å. That is only a few atomic spacings, so the model's values are rough. The polaron is bound by 98.9 meV, and its mass is 2.8. With the band's anisotropy, the coupling is taken to add to the polaron's mass as α = 1.87 would in a round band. By direction and band, the masses run from about 1.1 to 6.9 or more, so one mass stands for them only roughly.", "Holes, at a point near k = (1, 0.31, 0): the conductivity mass is 12, and α uses ⟨√m⟩² = 13. Summed over the polar modes, α is 3.89, and with a mean phonon of 60 meV the length √(ħ/2mω) is 2.2 Å. The polaron is bound by 245 meV, and its mass is 31. The polaron's binding and mass are unsure, and α is rough, since the length is too short for a model that treats the crystal as a continuum. None of these numbers for the holes counts as a value, since in r²SCAN another valley at a point near k = (0.5, 0, −0.57), or a flat stretch of the band, lies within 0.05 eV of their edge, and the model leaves that out.", "With so narrow a calculated gap, ε∞ and a light band's mass can be far off, and the polarons' values with them.", "The remaining notes are on the crystal's structure and ground state.", "The crystal lies 5 meV per atom above another structure of this formula, one built by analogy with a form of Ca₂Pt₃O₈, in space group R-3m."]}, "run_times": {"this_property": ["r²SCAN DFPT Γ-point phonons, permittivity and Born charges with their ground state (13 atoms, 135 k-points, further k-points of its own for the field's response): 26 s on 16 vCPUs (AMD EPYC).", "r²SCAN single point with band energies, 2 runs (13 atoms, 60 k-points): 7 s (bands at 393 k-points) and 15 s (bands at 197 k-points) on 16 vCPUs.", "r²SCAN single point with band energies, 3 runs (13 atoms, 60 k-points): from 13 s (bands at 1 k-point) to 16 s (bands at 10 k-points) on 4 vCPUs (Intel Xeon), summing to 43 s.", "Together these used 16 vCPU-minutes."]}}